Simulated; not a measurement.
{"material": "PtPb₄ on SiGe(110)", "family": "metallic compounds on silicon and germanium", "design": {"semiconductor": "SiGe", "face": "(110)", "contact": "PtPb4"}, "name": "PtPb₄ on SiGe(110)", "semiconductor": "SiGe", "semiconductor_face": "(110)", "contact": "PtPb4", "contact_structure": "relaxed from COD 1539051", "contact_space_group": "P4/nbm", "spin": "none, so any magnetic order is left out", "terminating_element": null, "segregated_element": null, "method": "Periodic cells of alternating semiconductor and contact, each with two interfaces and its own orientation of the contact, which takes the strain. The learned potential PET-MAD chose each cell's endings and arrangement. Our DFT code then relaxed all but the semiconductor's middle in r²SCAN (PAW, 480 eV). A barrier joins r²SCAN's Fermi level to the bulk's HSE06 band edges through the electrostatic potential in that middle, with spin–orbit coupling in the valence edge. It and the interface energy are means of the cell's two interfaces. The interface energy is against the bulk semiconductor and the strained contact, whose strain energy is the learned potential's, at the chemical potentials given, which are in the middle of any range that is left free, and against the pure element for any added atoms. That with no reservoir has each cell at the potentials that favour it least, of those that the two crystals allow. A relaxation has settled once its forces are under 0.12 eV/Å and the next step promises under 0.03 eV, or once they are under 0.35 eV/Å and two steps have gained under 0.03 eV.", "check_against_measurements": {"summary": "This method failed its comparison with measurements on such contacts. Against published barriers of 12 compound contacts on Si and Ge, half of them sputtered nitrides and most with one reading, it was 0.30 eV off (root mean square). The difference between two contacts was 0.36 eV off, which is worse than the 0.26 eV of predicting none, and had the right sign in only 7 of 18 pairs that differ by 0.2 eV or more. Three of the nitrides, including the worst miss, had an amorphous layer at the interface, which the calculation lacks, but it fails without them too. SiGe and interface energies are unchecked. So these values are this method's, and aren't known to be a real contact's.", "properties": {}}, "notes": ["with one cell, the barrier is that of the arrangement found, and another search could give a different one", "every interface is clean and at 0 K; the search lets the outer 3 to 4 Å of each crystal mix, which for a reactive metal can take up most or all of the contact, as that may be only 11 Å thick", "the search is short and can miss the lowest arrangement, and the barriers have no image lowering or band bending", "the k-mesh is shifted to leave out the zone's centre, so states at a band's very edge aren't sampled; a negative barrier means that the Fermi level lies in the band, and its size is rough", "VASP supplied the band edges' small steps from the k-mesh to the true extrema, and the spin–orbit shift", "SiGe is an ordered crystal, which stands for the alloy with equal parts"], "electron_barrier_eV": 0.78, "hole_barrier_eV": 0.25, "hse06_band_gap_eV": 1.03, "interface_energy_J_per_m2": 0.65, "interface_energy_with_no_reservoir_J_per_m2": 0.69, "values_are": "means over the cells", "cells_without_a_result": 0, "barrier_standard_error_eV": 0.14, "barrier_standard_error_is": "from the 0.14 eV by which such a contact's cells usually scatter", "chemical_potentials_against_the_elements_eV": {"Si": 0.01, "Ge": 0.01, "Pt": -0.44, "Pb": -0.1}, "cells": [{"contact_face": "(101)", "contact_strains_percent": [5.8, 0.7], "area_angstrom2": 65.2, "formula": "Ge39Pb29Pt8Si39", "electron_barrier_eV": 0.78, "hole_barrier_eV": 0.25, "interface_energy_J_per_m2": 0.65, "k_mesh": [4, 4, 1], "largest_force_eV_per_angstrom": 0.074, "relaxation_settled": true, "thickest_mixed_layer_angstrom": 0.0, "contact_atoms": 37, "contact_atoms_over_3.6_angstrom_from_the_semiconductors": 25, "structure_from_the_learned_potential": {"lattice_angstrom": [[3.921, 5.545, 0.0], [-7.841, 5.545, 0.0], [0.838, 2.511, 41.499]], "species": ["Pb", "Pb", "Pt", "Pb", "Pb", "Pb", "Pb", "Pt", "Pb", "Pb", "Si", "Ge", "Si", "Si", "Ge", "Ge", "Ge", "Si", "Ge", "Si", "Ge", "Si", "Si", "Si", "Ge", "Ge", "Si", "Ge", "Si", "Si", "Si", "Ge", "Ge", "Ge", "Si", "Si", "Si", "Ge", "Ge", "Ge", "Si", "Si", "Si", "Ge", "Ge", "Ge", "Si", "Si", "Si", "Ge", "Ge", "Ge", "Si", "Si", "Si", "Ge", "Ge", "Ge", "Si", "Si", "Si", "Ge", "Ge", "Ge", "Si", "Si", "Si", "Ge", "Ge", "Ge", "Ge", "Ge", "Ge", "Si", "Si", "Si", "Si", "Si", "Ge", "Ge", "Si", "Ge", "Ge", "Ge", "Ge", "Si", "Si", "Si", "Pt", "Pb", "Pb", "Pb", "Pt", "Pb", "Pb", "Pb", "Pb", "Pt", "Pb", "Pb", "Pb", "Pb", "Pt", "Pb", "Pb", "Pb", "Pb", "Pt", "Pb", "Pb", "Pb", "Pb", "Pt", "Pb", "Pb"], "cartesian_positions_angstrom": [[0.737, 6.615, -16.68], [-5.049, 6.555, -16.424], [-2.113, 5.984, -16.12], [-0.644, 3.408, -15.949], [-2.552, 8.864, -15.764], [2.243, 4.456, -14.491], [-3.603, 4.192, -14.478], [-2.023, 1.742, -14.088], [-7.066, 6.543, -13.713], [-0.786, 6.357, -13.582], [-1.935, 2.674, -11.924], [-3.836, 9.692, -11.915], [1.885, 2.836, -11.834], [-1.871, 8.257, -11.791], [-0.089, 4.223, -11.743], [-3.86, 4.125, -11.692], [1.988, 6.902, -9.881], [-3.904, 11.04, -9.879], [-5.899, 6.959, -9.85], [-3.918, 5.596, -9.824], [-1.95, 6.957, -9.779], [-0.003, 5.558, -9.77], [-1.952, 2.755, -7.899], [-5.878, 8.31, -7.855], [-3.92, 9.712, -7.861], [-3.911, 4.17, -7.868], [-1.958, 8.334, -7.829], [0.006, 4.152, -7.832], [-3.911, 5.539, -5.89], [-7.846, 5.548, -5.891], [0.001, 5.544, -5.878], [-1.956, 6.935, -5.879], [-5.873, 6.927, -5.888], [1.958, 6.941, -5.901], [-1.96, 8.317, -3.921], [-5.881, 8.317, -3.921], [-1.96, 2.772, -3.921], [-3.921, 4.158, -3.921], [-3.921, 9.703, -3.921], [0.0, 4.158, -3.921], [-3.921, 5.545, -1.96], [0.0, 0.0, -1.96], [0.0, 5.545, -1.96], [-1.96, 6.931, -1.96], [-5.881, 6.931, -1.96], [1.96, 6.931, -1.96], [-1.96, 8.317, 0.0], [-5.881, 8.317, 0.0], [-1.96, 2.772, 0.0], [-3.921, 4.158, 0.0], [-3.921, 9.703, 0.0], [0.0, 4.158, 0.0], [-3.921, 5.545, 1.96], [-7.841, 5.545, 1.96], [0.0, 5.545, 1.96], [-1.96, 6.931, 1.96], [-5.881, 6.931, 1.96], [1.96, 6.931, 1.96], [-1.96, 8.317, 3.921], [1.96, 2.772, 3.921], [-1.96, 2.772, 3.921], [-3.921, 4.158, 3.921], [-3.921, 9.703, 3.921], [0.0, 4.158, 3.921], [-3.93, 5.549, 5.882], [-7.848, 5.552, 5.873], [-0.0, 5.538, 5.884], [-1.96, 6.926, 5.885], [-5.885, 6.942, 5.91], [1.952, 6.938, 5.892], [-3.92, 9.701, 7.819], [0.0, 4.15, 7.844], [-3.942, 4.172, 7.847], [-1.978, 2.784, 7.859], [-1.969, 8.307, 7.852], [-5.877, 8.301, 7.916], [-3.911, 11.098, 9.76], [-0.028, 5.542, 9.798], [1.955, 6.906, 9.797], [-1.987, 6.917, 9.819], [-3.948, 5.55, 9.827], [-5.896, 6.97, 9.953], [-3.813, 3.98, 11.64], [-3.937, 9.734, 11.696], [0.003, 4.172, 11.764], [-1.994, 8.286, 11.811], [-1.813, 2.53, 11.929], [-5.861, 8.312, 12.043], [-2.089, 4.388, 13.509], [0.147, 6.4, 13.599], [-0.482, 0.528, 13.718], [-5.163, 4.711, 14.091], [-5.808, 7.411, 14.203], [-2.928, 7.137, 14.255], [0.048, 3.508, 15.253], [-4.629, 9.351, 16.196], [-2.914, 3.852, 16.272], [-1.819, 8.752, 16.496], [-0.197, 6.381, 16.947], [-6.133, 6.178, 16.963], [-1.224, 1.669, 18.313], [-3.199, 7.129, 18.459], [-1.677, 4.636, 18.728], [1.262, 4.025, 19.024], [-4.614, 3.996, 19.153], [-6.5, 6.562, 20.578], [-0.476, 6.461, 20.64], [2.411, 5.912, 20.931], [-3.946, 8.928, 21.212], [-1.884, 3.27, 21.261], [-4.949, 4.329, 22.796], [1.021, 4.182, 22.827], [-5.317, 7.203, 23.168], [-2.416, 6.727, 23.33], [-0.35, 1.04, 23.515]]}, "structure_relaxed_in_r2scan": {"lattice_angstrom": [[3.921, 5.545, 0.0], [-7.841, 5.545, 0.0], [0.931, 2.468, 41.417]], "species": ["Pb", "Pb", "Pt", "Pb", "Pb", "Pb", "Pb", "Pt", "Pb", "Pb", "Si", "Ge", "Si", "Si", "Ge", "Ge", "Ge", "Si", "Ge", "Si", "Ge", "Si", "Si", "Si", "Ge", "Ge", "Si", "Ge", "Si", "Si", "Si", "Ge", "Ge", "Ge", "Si", "Si", "Si", "Ge", "Ge", "Ge", "Si", "Si", "Si", "Ge", "Ge", "Ge", "Si", "Si", "Si", "Ge", "Ge", "Ge", "Si", "Si", "Si", "Ge", "Ge", "Ge", "Si", "Si", "Si", "Ge", "Ge", "Ge", "Si", "Si", "Si", "Ge", "Ge", "Ge", "Ge", "Ge", "Ge", "Si", "Si", "Si", "Si", "Si", "Ge", "Ge", "Si", "Ge", "Ge", "Ge", "Ge", "Si", "Si", "Si", "Pt", "Pb", "Pb", "Pb", "Pt", "Pb", "Pb", "Pb", "Pb", "Pt", "Pb", "Pb", "Pb", "Pb", "Pt", "Pb", "Pb", "Pb", "Pb", "Pt", "Pb", "Pb", "Pb", "Pb", "Pt", "Pb", "Pb"], "cartesian_positions_angstrom": [[0.762, 6.654, -16.676], [-5.06, 6.555, -16.435], [-2.11, 5.973, -16.091], [-0.617, 3.472, -15.955], [-2.562, 8.903, -15.737], [2.218, 4.48, -14.408], [-3.646, 4.218, -14.448], [-2.044, 1.779, -14.088], [-7.05, 6.55, -13.726], [-0.823, 6.364, -13.572], [-1.919, 2.68, -11.91], [-3.841, 9.644, -11.898], [1.89, 2.817, -11.774], [-1.857, 8.262, -11.752], [-0.075, 4.213, -11.726], [-3.846, 4.121, -11.668], [1.999, 6.892, -9.878], [-3.906, 11.014, -9.86], [-5.906, 6.93, -9.815], [-3.914, 5.59, -9.794], [-1.944, 6.949, -9.753], [0.004, 5.561, -9.764], [-1.946, 2.75, -7.898], [-5.881, 8.306, -7.844], [-3.916, 9.694, -7.851], [-3.903, 4.163, -7.855], [-1.952, 8.333, -7.818], [0.007, 4.148, -7.833], [-3.909, 5.539, -5.883], [-7.847, 5.545, -5.89], [0.003, 5.541, -5.879], [-1.952, 6.932, -5.873], [-5.876, 6.923, -5.882], [1.96, 6.94, -5.902], [-1.96, 8.317, -3.921], [-5.881, 8.317, -3.921], [-1.96, 2.772, -3.921], [-3.921, 4.158, -3.921], [-3.921, 9.703, -3.921], [0.0, 4.158, -3.921], [-3.921, 5.545, -1.96], [0.0, 0.0, -1.96], [0.0, 5.545, -1.96], [-1.96, 6.931, -1.96], [-5.881, 6.931, -1.96], [1.96, 6.931, -1.96], [-1.96, 8.317, 0.0], [-5.881, 8.317, 0.0], [-1.96, 2.772, 0.0], [-3.921, 4.158, 0.0], [-3.921, 9.703, 0.0], [0.0, 4.158, 0.0], [-3.921, 5.545, 1.96], [-7.841, 5.545, 1.96], [0.0, 5.545, 1.96], [-1.96, 6.931, 1.96], [-5.881, 6.931, 1.96], [1.96, 6.931, 1.96], [-1.96, 8.317, 3.921], [1.96, 2.772, 3.921], [-1.96, 2.772, 3.921], [-3.921, 4.158, 3.921], [-3.921, 9.703, 3.921], [0.0, 4.158, 3.921], [-3.935, 5.547, 5.879], [-7.845, 5.547, 5.876], [-0.001, 5.538, 5.883], [-1.964, 6.924, 5.885], [-5.886, 6.945, 5.91], [1.954, 6.936, 5.883], [-3.922, 9.704, 7.83], [0.004, 4.147, 7.842], [-3.947, 4.169, 7.842], [-1.978, 2.792, 7.838], [-1.975, 8.305, 7.854], [-5.876, 8.304, 7.914], [-3.919, 11.099, 9.772], [-0.028, 5.543, 9.79], [1.943, 6.921, 9.767], [-1.988, 6.908, 9.814], [-3.957, 5.553, 9.811], [-5.905, 6.975, 9.954], [-3.814, 3.948, 11.594], [-3.922, 9.717, 11.713], [0.03, 4.166, 11.756], [-1.971, 8.262, 11.809], [-1.769, 2.526, 11.893], [-5.848, 8.308, 12.037], [-2.12, 4.371, 13.438], [0.115, 6.45, 13.581], [-0.49, 0.561, 13.691], [-5.218, 4.688, 14.053], [-5.807, 7.404, 14.202], [-2.967, 7.148, 14.318], [0.102, 3.57, 15.167], [-4.632, 9.428, 16.288], [-2.876, 3.878, 16.244], [-1.82, 8.799, 16.486], [-0.279, 6.397, 16.962], [-6.101, 6.233, 16.924], [-1.275, 1.631, 18.279], [-3.248, 7.176, 18.488], [-1.737, 4.666, 18.723], [1.212, 3.995, 19.033], [-4.666, 4.04, 19.11], [-6.454, 6.599, 20.54], [-0.466, 6.525, 20.614], [2.452, 5.914, 20.899], [-3.925, 8.913, 21.19], [-1.811, 3.291, 21.234], [-4.932, 4.222, 22.77], [1.043, 4.185, 22.798], [-5.271, 7.143, 23.113], [-2.371, 6.613, 23.272], [-0.318, 0.992, 23.515]]}}], "run_times": ["structure search with the learned potential PET-MAD (115 atoms): 423 s on 16 vCPUs (AMD EPYC).", "r²SCAN relaxation in our DFT code (115 atoms): 86 s on 16 vCPUs (AMD EPYC).", "r²SCAN single point in our DFT code (115 atoms): 430 s on 16 vCPUs (AMD EPYC)."]}